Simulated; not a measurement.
{"formula": "Sc4Ti2Si3N3", "space_group": "C2/c", "property": "electric field gradients and quadrupole couplings", "method": {"name": "r²SCAN", "program": "dft", "known_error": "In our tests on 74 crystals, 83 quadrupole couplings of various elements lay typically 10% from the measured ones, and within 25% four times in five, though small ones can be far off."}, "notes": ["The gradients are for atoms at rest. Vzz is the tensor's principal value of largest size. A coupling is the size of eQVzz/h, for the isotope's tabulated quadrupole moment Q (Stone, IAEA, INDC(NDS)-0833, 2021). A site's number counts its element's sites in the structure's order."], "caution": "Some of these results are doubtful; see the notes after them.", "structure": {"cell": {"a": 9.479, "b": 5.484, "c": 13.4, "beta": 103.69}, "sites": [["Sc", "8f", 0.1158, 0.0794, 0.0966], ["Sc", "8f", 0.2157, 0.0855, 0.4034], ["Ti", "8f", 0.0581, 0.4153, 0.92], ["Si", "4e", 0, 0.8489, 0.25], ["Si", "8f", 0.1331, 0.4512, 0.2493], ["N", "4c", 0.25, 0.25, 0], ["N", "8f", 0.0817, 0.2549, 0.4999]], "relaxed_in": "r²SCAN", "starting_structure": "a calculated one from the Open Quantum Materials Database"}, "values": {"sites": {"Sc1": {"Vzz_1e21_V_per_m2": 0.4, "asymmetry": 0.45, "Vzz_axis": "towards a neighbouring N", "isotope": "45Sc", "quadrupole_coupling_size_MHz": 2.14, "highest_NQR_line_MHz": 0.449}, "Sc2": {"Vzz_1e21_V_per_m2": 0.26, "asymmetry": 0.2, "Vzz_axis": "at 12° to its shortest bond (to N)", "isotope": "45Sc", "quadrupole_coupling_size_MHz": 1.36, "highest_NQR_line_MHz": 0.29}, "Ti": {"Vzz_1e21_V_per_m2": 1.27, "asymmetry": 0.29, "isotope": "49Ti", "quadrupole_coupling_size_MHz": 7.6, "highest_NQR_line_MHz": 1.61}, "Si1": {"Vzz_1e21_V_per_m2": -6.58, "asymmetry": 0.21}, "Si2": {"Vzz_1e21_V_per_m2": -6.6, "asymmetry": 0.17}, "N1": {"Vzz_1e21_V_per_m2": 0.22, "asymmetry": 0.84, "isotope": "14N", "quadrupole_coupling_size_MHz": 0.111, "highest_NQR_line_MHz": 0.106}, "N2": {"Vzz_1e21_V_per_m2": -0.18, "asymmetry": 0.75, "isotope": "14N", "quadrupole_coupling_size_MHz": 0.09, "highest_NQR_line_MHz": 0.085}}}, "ground_state": {"method": "r²SCAN", "program": "dft", "energy_above_hull_meV_per_atom": 132, "magnetic_order": "none"}, "notes_on_the_results": {"notes": ["At Ti, Si1, Si2, N1 and N2, a coarser mesh of k-points may change the gradient by up to a quarter, or by 0.04 × 10²¹ V/m² where it is small.", "Where the asymmetry is near 1, Vzz's sign and axis say little."]}, "run_times": {"this_property": ["r²SCAN single point with electric field gradients, 2 runs (24 atoms): 27 s (300 k-points) and 74 s (576 k-points) on 16 vCPUs (Intel Xeon)."]}}